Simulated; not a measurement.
{"film": "amorphous InGaZnO₄", "defect": "an oxygen vacancy", "method": "Plane-wave PAW DFT in VASP 6.6.1, with the potentials In_d, Ga_d_GW, Zn, O and H, at 450 eV, in a periodic amorphous cell of about 72 metal atoms, made self-consistent at the one k-point (¼, ¼, ¼). Each run begins with a rough one in PBEsol, which in a charged cell gives a BRMIX warning, as it starts from neutral atoms. Every run is a single point at a structure that r²SCAN relaxed in our DFT code, in a cell that a learned potential had quenched. A defect's structure is a minimum from a search about one site. It needn't be the lowest there, nor its charge the stable one. The cell has one defect for about 100 O, and a uniform background cancels any charge. Its O are matched to the perfect film's by the least movement, which also names any vacant site, and a distance from the defect is from the nearest of that site and its H. The O K edge is the absorption of X-rays by one O's 1s electron, in the dipole approximation, as the mean of three polarisations. The cell is made self-consistent, without spin, with a whole 1s electron or half of one taken from that O and from the cell, in the meta-GGA r²SCAN or LAK. With that density held, the empty levels are found at four special k-points. A line's energy is its level, plus the cost in total energy of the whole hole in the same functional, plus one constant for each method, which puts crystalline ZnO's highest peak at 537.6 eV, the median of seven published spectra, which span 1.1 eV. Lines are Gaussians, 1 eV wide at half height, and there are no vibrations or excitations of a second electron. Everything is for 528 to 548 eV. The edge is where the cross-section first reaches 0.25 Mb, the mean energy is weighted by it, and a peak is a maximum that stands out by 3% of the highest. An initial-state shift is the depth of r²SCAN's 1s level with no hole, less the mean in the perfect cell. For that, the levels of the half of the atoms that lie furthest from the defect are aligned with the perfect cell's. The O is the hydroxyl's, or at a vacancy the one within 4 Å whose level the vacancy changes most, up or down. It's compared with the O at the same site of the perfect film. A film's spectrum would be the mean over all its O. The initial-state shifts aren't corrected for the charged defect's periodic images or background. In, Ga and Zn count as bonded to O within 2.65, 2.35 and 2.5 Å, and to H within 2.45, 2.2 and 2.25, and H to O within 1.3.", "film's_making": "The film is modelled by 8 cubic, periodic and stoichiometric cells of 168 atoms, with no surface and no hydrogen of their own. A learned potential cooled each from a melt, at 10 K/ps from 1,900 to 700 K, at no pressure. r²SCAN relaxed the cells to zero pressure, though a cube keeps a shear stress of about 1 GPa, and aged them: it put a vacancy (neutral, and +2) or a proton at each O, or a hydride beside each metal atom, relaxed, undid that and relaxed again, and kept any form that was over 0.04 eV lower with no O–O or metal–metal bond. A wider search can still find lower ones. A sputtered or ALD film isn't made so, and its structure may differ.", "known_errors": "At three sites in r²SCAN with a whole hole, a 3×3×3 mesh in place of the four k-points changed the cross-section by 1% on average, and moved the edge and peaks by at most 0.1 eV, though a faint peak can come or go. No larger cell was tried, and no second code has repeated a spectrum.", "lab_check": "Six measured peaks of crystalline β-Ga₂O₃, In₂O₃ and Mg(OH)₂ were compared with our nearest ones. On the scale that we had fixed beforehand, from the highest peaks of ZnO and MgO, r²SCAN's with a whole hole were 1.0 eV off on average, or 30% of the peaks' spacing, which misses our bar of 15%. That matched different peaks of MgO, so after seeing the spectra we set the scale here on ZnO alone. On it the miss is 0.5 eV (15%) with a whole hole in either functional, which is no fresh test. Half a hole does as well on the oxides, but gives no separate first peak in the hydroxide. The heights weren't checked, and we found no measured spectrum of a film like these or of a defect.", "series": "O K edges: oxygen vacancies in amorphous InGaZnO₄", "cell": {"name": "cell 7, site 153", "atoms_with_no_defect": "In24 Ga24 Zn24 O96", "side_Å": 12.85, "film's_density_g/cm³": 5.84}, "charge": "+2", "metals_about_the_vacant_site_in_the_perfect_film": "InGaZn", "atoms_within_4_Å_of_the_defect_or_described_below,_by_their_numbers_in_this_cell,_xyz_in_Å": "the vacant site: 0.00 0.00 0.00; O 160: -0.93 0.60 1.60; In 3: -0.16 -1.40 1.55; Zn 62: -0.58 -1.37 -1.64; Ga 34: -0.76 2.15 0.61; O 148: 1.24 -1.74 -1.37; O 112: -1.08 -2.33 -0.06; O 91: 0.75 2.61 -0.36; Zn 70: 2.49 -0.35 -1.47; Zn 71: 2.12 1.89 0.83; O 97: 1.88 -1.41 1.83; O 81: -2.08 2.32 -0.61; O 128: 1.22 0.74 -2.89; O 138: -1.68 -0.53 -2.87; O 130: 3.34 0.85 -0.21; O 100: 1.84 1.51 2.63; O 74: -2.31 -1.59 2.19; Ga 30: -2.89 -2.21 0.38; Zn 65: 1.35 2.60 -2.25; O 86: -3.64 -0.71 -0.55; In 22: -2.81 0.45 2.74; O 154: -0.51 3.33 2.07; Ga 35: -3.35 0.64 -2.05", "O": "atom 148", "is": "the most changed O within 4 Å", "neighbours_(and_how_many_O_each_metal_has)": "Zn at 1.87 Å (4 O), Zn at 1.87 Å (3 O), In at 2.05 Å (5 O)", "from_the_defect_Å": 2.54, "in_the_perfect_film": "Zn at 1.88 Å (4 O), Zn at 1.90 Å (4 O), In at 2.00 Å (5 O)", "moved_from_there_Å": 0.52, "initial-state_shift_in_r²SCAN_eV": -0.25, "of_which_the_change_from_the_perfect_film_eV": 0.49, "absorption_in_the_perfect_film": {"cross-section_in_Mb_at_every_0.5_eV_from_528_eV": {"r²SCAN, whole hole": "0.00 0.00 0.00 0.00 0.01 0.03 0.09 0.21 0.37 0.45 0.52 0.61 0.71 0.81 0.86 0.92 0.99 0.96 0.88 0.73 0.56 0.52 0.56 0.55 0.54 0.54 0.51 0.45 0.40 0.37 0.38 0.40 0.39 0.35 0.34 0.37 0.40 0.43 0.45 0.42 0.35", "r²SCAN, half a hole": "0.00 0.00 0.00 0.01 0.03 0.07 0.15 0.26 0.35 0.38 0.42 0.50 0.70 0.82 0.83 0.91 1.06 1.15 1.11 0.89 0.69 0.68 0.73 0.72 0.71 0.68 0.62 0.54 0.49 0.49 0.52 0.51 0.45 0.39 0.41 0.44 0.47 0.50 0.49 0.42 0.39", "LAK, whole hole": "0.00 0.00 0.00 0.00 0.01 0.04 0.10 0.24 0.39 0.48 0.57 0.64 0.72 0.80 0.85 0.91 0.95 0.91 0.82 0.66 0.51 0.50 0.54 0.53 0.51 0.52 0.49 0.44 0.39 0.36 0.36 0.38 0.38 0.35 0.34 0.37 0.40 0.42 0.44 0.40 0.34"}, "peaks_in_eV_(and_Mb)": {"r²SCAN, whole hole": "536.1 (0.99), 539.2 (0.57), 547.0 (0.45)", "r²SCAN, half a hole": "536.6 (1.15), 539.1 (0.73), 543.2 (0.52), 546.6 (0.51)", "LAK, whole hole": "536.0 (0.95), 539.1 (0.54), 547.0 (0.44)"}, "edge_eV": {"r²SCAN, whole hole": 531.62, "r²SCAN, half a hole": 531.43, "LAK, whole hole": 531.54}, "mean_energy_eV": {"r²SCAN, whole hole": 538.75, "r²SCAN, half a hole": 538.99, "LAK, whole hole": 538.66}}, "absorption_with_the_defect": {"cross-section_in_Mb_at_every_0.5_eV_from_528_eV": {"r²SCAN, whole hole": "0.00 0.00 0.00 0.00 0.00 0.02 0.08 0.22 0.45 0.62 0.68 0.68 0.69 0.76 0.89 0.95 0.91 0.83 0.72 0.64 0.56 0.49 0.46 0.51 0.52 0.43 0.41 0.43 0.41 0.43 0.43 0.41 0.40 0.40 0.39 0.37 0.41 0.44 0.44 0.48 0.48", "r²SCAN, half a hole": "0.00 0.00 0.00 0.00 0.02 0.05 0.14 0.28 0.44 0.56 0.62 0.64 0.65 0.74 0.91 1.03 1.08 1.06 0.95 0.85 0.73 0.63 0.61 0.63 0.56 0.52 0.53 0.50 0.48 0.50 0.49 0.48 0.48 0.48 0.45 0.46 0.48 0.48 0.51 0.52 0.51", "LAK, whole hole": "0.00 0.00 0.00 0.00 0.01 0.03 0.10 0.29 0.53 0.65 0.66 0.65 0.67 0.78 0.90 0.91 0.86 0.79 0.68 0.59 0.52 0.45 0.44 0.50 0.49 0.41 0.40 0.42 0.40 0.41 0.41 0.39 0.39 0.39 0.38 0.37 0.41 0.43 0.44 0.48 0.48"}, "peaks_in_eV_(and_Mb)": {"r²SCAN, whole hole": "535.5 (0.95), 539.8 (0.53), 542.8 (0.44)", "r²SCAN, half a hole": "536.1 (1.09), 539.4 (0.63)", "LAK, whole hole": "535.3 (0.92), 539.7 (0.51)"}, "edge_eV": {"r²SCAN, whole hole": 531.56, "r²SCAN, half a hole": 531.4, "LAK, whole hole": 531.41}, "mean_energy_eV": {"r²SCAN, whole hole": 538.75, "r²SCAN, half a hole": 538.92, "LAK, whole hole": 538.66}}, "change_from_the_perfect_film_eV": {"edge": {"r²SCAN, whole hole": -0.06, "r²SCAN, half a hole": -0.03, "LAK, whole hole": -0.13}, "mean energy": {"r²SCAN, whole hole": 0.0, "r²SCAN, half a hole": -0.07, "LAK, whole hole": 0.0}}, "run_times": ["r²SCAN ground state, with core levels and field gradients, in VASP, 2 runs (167 to 168 atoms): 541 to 577 s each on 16 vCPUs (AMD EPYC, Intel Xeon).", "r²SCAN single point with a core hole, and its absorption at that density, in VASP, 2 runs (167 to 168 atoms): 1,996 to 2,106 s each on 16 vCPUs (AMD EPYC, Intel Xeon).", "r²SCAN single point with half a core hole, and its absorption at that density, in VASP, 2 runs (167 to 168 atoms): 1,741 to 2,298 s each on 16 vCPUs (AMD EPYC, Intel Xeon).", "LAK single point with a core hole, and its absorption at that density, in VASP, 2 runs (167 to 168 atoms): 3,002 to 4,637 s each on 16 vCPUs (AMD EPYC, Intel Xeon).", "LAK ground state, with core levels and field gradients, in VASP, 2 runs (167 to 168 atoms): 879 to 1,223 s each on 16 vCPUs (AMD EPYC)."]}